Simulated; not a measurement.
{"formula": "BaMg3Ni", "space_group": "Pm-3m", "property": "electric field gradients and quadrupole couplings", "method": {"name": "r²SCAN", "program": "dft", "known_error": "In our tests on 74 crystals, none a known magnet or with a U, 83 quadrupole couplings lay typically 10% from the measured ones, but small ones can be far off, and in four salts with nearly degenerate d orbitals Fe's Mössbauer splittings were mostly 1.6 to 3 times too large."}, "notes": ["The gradients are for atoms at rest. Vzz is the tensor's principal value of largest size. A coupling is the size of eQVzz/h, for the isotope's tabulated quadrupole moment Q (Stone, IAEA, INDC(NDS)-0833, 2021).", "The gradients are those of the magnetic state, whose order, uneven filling of the orbitals or slight distortion can give a site a gradient or an asymmetry that the structure's symmetry forbids. Where it makes a site's atoms differ, the largest is given. An NQR line leaves out the hyperfine field of that order, which would split it.", "The remaining notes are on the crystal's structure and ground state.", "r²SCAN can give a metal moments that are too large, or that the real one lacks, and can choose the wrong order."], "structure": {"cell": {"a": 5.059}, "sites": [["Ba", "1a", 0, 0, 0], ["Mg", "3c", 0, 0.5, 0.5], ["Ni", "1b", 0.5, 0.5, 0.5]], "relaxed_in": "r²SCAN", "starting_structure": "a calculated one from the Alexandria database"}, "values": {"sites": {"Ba": {"Vzz_1e21_V_per_m2": 0.0}, "Mg": {"Vzz_1e21_V_per_m2": -2.93, "asymmetry": 0.0, "Vzz_axis": "along ⟨100⟩ (towards a neighbouring Ni)", "isotope": "25Mg", "quadrupole_coupling_size_MHz": 14.1, "highest_NQR_line_MHz": 4.23}, "Ni": {"Vzz_1e21_V_per_m2": 0.0}}}, "ground_state": {"method": "r²SCAN", "program": "dft", "energy_above_hull_meV_per_atom": 64, "magnetic_order": "ferromagnetic"}, "notes_on_the_results": {"notes": ["Among the atoms of Mg, Vzz lies along 3 different directions."]}, "run_times": {"this_property": ["r²SCAN single point with electric field gradients (5 atoms, 3,456 k-points, spin-polarised): 24 s on 16 vCPUs (AMD EPYC).", "r²SCAN single point with electric field gradients (5 atoms, 1,458 k-points, spin-polarised): 40 s on 4 vCPUs (AMD EPYC).", "Together these used 9.1 vCPU-minutes."]}}